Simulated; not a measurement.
{"material": "amorphous Hf₈₆Zr₁₄ oxide", "family": "amorphous high-κ oxides", "design": {"base": "Hf", "second": "Zr", "second_percent": 14, "third": null, "third_percent": 0, "fourth": null, "fourth_percent": 0, "nitrogen": 0}, "nominal_atomic_percent": {"Hf": 28.67, "O": 66.67, "Zr": 4.67}, "method": "One cell of this glass, which learned potentials quenched from the melt and DFT then relaxed. One cell's values scatter about the glass's. Springs kept the hot anions from pairing. So fast a quench leaves more disorder than a real glass has, and the composition may really crystallise or unmix. VASP then calculated the cells in r²SCAN+rVV10 at one k-point, without spin. A cell counts as relaxed if no force is over 0.15 eV/Å. A learned potential proposes how the ions follow a strain or a field, and directions in which it slides are pinned. That can leave one cell's modulus a fifth too high. The moduli are Voigt's averages, an upper bound. Neighbours are counted within 1.32 times the cation's usual distance to its three nearest anions, and their means are over the cations. The mean bond length averages each kind of bond's median. The formation energy is from the elements' crystals and molecules, whose runs had their own cutoff and k-meshes, with no correction. The electrons' responses are plain r²SCAN's. The spectrum is of independent electrons on a finer mesh, with the empty bands raised by HSE06's shift. Tauc's line is fitted where α is 30,000 to 200,000 per cm, and no gap is given where it ends well below the cells' lowest transitions. The index is at 633 nm, from ε∞ in a finite field, with that spectrum's dispersion.", "check_against_measurements": {"summary": "Against measurements on dense films and bulk glasses of oxides and oxynitrides, this method's mean error, and its root-mean-square error in a change, were: density 1% low and 5% (45 cases); Young's modulus 18% low and 21% (29 cases); index 1% high and 3% (34 cases); dielectric constant κ 3% low and 37% (76 cases); Tauc gap 13% low and 23% (31 cases, and 1 with no value). Over amorphous materials of all sorts, they were 1% high and 2% for 50 bond lengths, and 1% high and 13% for 53 coordination numbers. No formation energy or thermal conductivity was compared.", "properties": {"density": {"bar": "met", "least_change_taken_as_resolved": "12%"}, "Young's modulus": {"bar": "missed, with an error in a change of 21% (23% among films), against a bar of 11% and 64% for predicting no change", "least_change_taken_as_resolved": "26%"}, "refractive index": {"bar": "missed, with an error in a change of 4.1% among films, against a bar of 3.5% and 19% for predicting no change", "least_change_taken_as_resolved": "7%"}, "dielectric constant κ": {"bar": "missed, with an error in a change of 37% (45% among films), against a bar of 15% and 90% for predicting no change", "least_change_taken_as_resolved": "57%"}, "Tauc gap": {"bar": "missed, with an error in a change of 23%, against a bar of 9% and 39% for predicting no change", "least_change_taken_as_resolved": "26%"}, "mean bond length": {"bar": "missed, with an error in a change of 2.7% among films, against a bar of 2% and 22% for predicting no change", "least_change_taken_as_resolved": "4%"}, "mean coordination number": {"bar": "missed, with an error in a change of 13% (15% among films), against a bar of 10% and 69% for predicting no change", "least_change_taken_as_resolved": "17%"}}}, "atoms_in_the_cell": {"Hf": 28, "O": 66, "Zr": 5}, "density_g_per_cm3": 9.262, "youngs_modulus_gpa": 150.739, "mean_coordination": 6.818, "mean_bond_length_angstrom": 2.129, "formation_energy_ev_per_atom": -3.737, "bulk_modulus_gpa": 127.62, "shear_modulus_gpa": 57.837, "failures": [], "structure_from_the_learned_potential": {"cubic_cell_side_angstrom": 10.571, "positions_angstrom": {"Hf": [[10.084, 0.12, 5.212], [4.717, 1.664, 3.382], [1.267, 2.428, 3.602], [3.505, 5.676, 3.652], [7.929, 9.663, 8.636], [2.824, 0.101, 5.718], [7.954, 9.437, 2.241], [1.479, 8.165, 10.203], [4.766, 8.831, 3.62], [0.988, 0.506, 8.391], [6.423, 4.244, 5.333], [4.534, 8.868, 8.948], [4.92, 7.042, 0.992], [2.848, 0.319, 0.765], [0.532, 5.444, 5.367], [3.029, 3.436, 6.444], [6.717, 0.015, 5.638], [10.432, 8.102, 7.325], [8.149, 5.746, 2.949], [8.568, 2.237, 8.111], [0.825, 4.851, 9.029], [5.793, 0.978, 0.174], [3.142, 7.467, 6.261], [9.898, 1.803, 0.482], [8.612, 5.46, 7.784], [8.137, 6.895, 10.56], [5.327, 5.401, 8.416], [7.399, 7.622, 5.98]], "O": [[7.007, 6.115, 4.557], [4.253, 5.29, 1.812], [6.751, 8.802, 4.44], [9.251, 6.652, 6.135], [6.808, 2.416, 9.6], [1.156, 1.261, 10.305], [9.854, 1.975, 4.25], [6.57, 0.533, 2.146], [6.701, 5.952, 6.954], [4.184, 6.92, 7.886], [3.309, 1.99, 4.826], [10.248, 9.025, 3.944], [1.508, 9.502, 1.359], [8.21, 0.127, 4.251], [9.68, 6.006, 9.477], [9.122, 5.184, 1.195], [6.126, 10.268, 9.194], [1.133, 7.287, 6.037], [3.564, 7.578, 2.517], [1.477, 6.429, 3.607], [1.713, 4.587, 0.276], [7.516, 3.876, 3.552], [8.075, 8.959, 0.109], [3.984, 1.822, 10.384], [2.734, 5.406, 5.711], [6.006, 8.39, 2.053], [4.719, 4.13, 4.284], [1.335, 0.493, 4.317], [4.547, 7.105, 4.876], [6.409, 1.962, 4.681], [0.766, 7.103, 1.219], [0.005, 9.242, 9.015], [9.255, 0.402, 1.834], [8.897, 9.314, 6.482], [2.431, 4.063, 8.194], [8.14, 2.637, 1.235], [3.404, 7.578, 10.294], [2.825, 1.982, 2.115], [9.92, 5.168, 3.743], [7.934, 3.708, 6.834], [4.816, 10.532, 4.975], [8.621, 7.55, 2.136], [2.452, 1.432, 7.249], [3.948, 10.494, 2.649], [1.267, 6.916, 8.602], [3.63, 9.287, 7.096], [6.733, 5.885, 1.293], [4.529, 9.881, 0.272], [7.448, 0.815, 7.278], [4.851, 4.482, 10.122], [1.232, 3.504, 5.303], [2.216, 4.216, 2.86], [5.946, 7.359, 9.768], [7.273, 5.141, 9.362], [4.982, 3.968, 6.964], [5.419, 2.786, 1.681], [6.365, 8.985, 7.076], [8.986, 0.708, 9.484], [10.124, 1.331, 7.108], [0.17, 2.958, 1.947], [10.463, 4.773, 7.207], [9.886, 3.251, 9.398], [2.74, 8.873, 4.603], [8.357, 7.634, 8.312], [2.518, 9.837, 9.369], [0.966, 9.804, 6.631]], "Zr": [[3.442, 3.621, 0.899], [1.313, 8.426, 3.08], [6.811, 3.918, 0.453], [8.124, 1.952, 3.181], [0.526, 5.199, 1.932]]}}, "structure_relaxed_by_dft": {"cubic_cell_side_angstrom": 10.529, "positions_angstrom": {"Hf": [[10.023, 0.161, 5.239], [4.725, 1.692, 3.379], [1.269, 2.409, 3.593], [3.465, 5.665, 3.625], [7.908, 9.625, 8.633], [2.799, 0.089, 5.692], [8.027, 9.384, 2.4], [1.475, 8.128, 10.154], [4.756, 8.806, 3.607], [0.966, 0.505, 8.372], [6.389, 4.197, 5.314], [4.545, 8.842, 8.89], [4.899, 7.058, 0.991], [2.882, 0.3, 0.76], [0.494, 5.437, 5.325], [3.023, 3.413, 6.392], [6.676, 0.02, 5.65], [10.389, 8.06, 7.295], [8.061, 5.743, 2.921], [8.486, 2.252, 8.107], [0.874, 4.86, 8.96], [5.847, 0.959, 0.22], [3.103, 7.425, 6.258], [9.88, 1.777, 0.48], [8.596, 5.43, 7.777], [8.091, 6.914, 10.51], [5.303, 5.356, 8.386], [7.354, 7.576, 5.987]], "O": [[6.977, 6.078, 4.555], [4.211, 5.286, 1.791], [6.769, 8.782, 4.437], [9.209, 6.605, 6.113], [6.816, 2.41, 9.526], [1.19, 1.282, 10.263], [9.82, 2.0, 4.28], [6.579, 0.509, 2.237], [6.678, 5.9, 6.944], [4.199, 6.897, 7.852], [3.257, 1.967, 4.789], [10.045, 9.002, 3.803], [1.512, 9.458, 1.349], [8.175, 0.177, 4.284], [9.7, 6.057, 9.44], [8.981, 5.068, 1.154], [6.102, 10.264, 9.145], [1.086, 7.292, 5.94], [3.538, 7.575, 2.504], [1.449, 6.403, 3.571], [1.674, 4.527, 0.269], [7.421, 3.864, 3.436], [8.027, 8.969, 0.113], [4.037, 1.779, 10.366], [2.699, 5.399, 5.688], [6.03, 8.322, 2.104], [4.657, 4.085, 4.264], [1.294, 0.448, 4.283], [4.528, 7.086, 4.868], [6.377, 1.999, 4.72], [0.747, 7.062, 1.193], [0.008, 9.185, 8.996], [9.274, 0.398, 1.858], [8.848, 9.262, 6.452], [2.508, 4.089, 8.169], [8.048, 2.486, 1.164], [3.39, 7.54, 10.23], [2.784, 1.97, 2.091], [9.836, 5.164, 3.707], [7.926, 3.692, 6.77], [4.79, 10.492, 4.967], [8.619, 7.492, 2.053], [2.425, 1.44, 7.215], [3.952, 10.479, 2.634], [1.346, 6.907, 8.484], [3.597, 9.257, 7.067], [6.671, 5.883, 1.284], [4.57, 9.785, 0.305], [7.43, 0.798, 7.271], [4.862, 4.433, 10.091], [1.228, 3.501, 5.279], [2.179, 4.199, 2.84], [5.949, 7.34, 9.731], [7.258, 5.124, 9.329], [4.98, 3.931, 6.916], [5.407, 2.762, 1.681], [6.305, 8.943, 7.067], [9.024, 0.7, 9.43], [10.074, 1.32, 7.073], [0.1, 2.946, 1.974], [10.447, 4.755, 7.177], [9.838, 3.276, 9.342], [2.708, 8.824, 4.585], [8.302, 7.593, 8.261], [2.525, 9.808, 9.339], [0.955, 9.762, 6.611]], "Zr": [[3.437, 3.602, 0.877], [1.26, 8.409, 3.069], [6.841, 3.926, 0.476], [8.121, 1.961, 3.162], [0.48, 5.155, 1.904]]}}, "run_times": ["melt and quench on the learned potential PET-MAD-S 1.6 (with VASP's single points, to correct its pressure), 6 runs (99 to 102 atoms): 6,508 to 8,771 s each on 4 vCPUs (AMD EPYC).", "r²SCAN+rVV10 relaxation in VASP, 6 runs (99 to 102 atoms): 244 to 1,533 s each on 16 vCPUs (AMD EPYC, Intel Xeon).", "r²SCAN response to a field in VASP, 4 runs (99 to 102 atoms): 1,252 to 1,990 s each on 16 vCPUs (AMD EPYC, Intel Xeon).", "r²SCAN+rVV10 force constants in VASP, 4 runs (99 to 102 atoms): 608 to 1,003 s each on 16 vCPUs (AMD EPYC, Intel Xeon).", "r²SCAN+rVV10 elastic constants in VASP, 6 runs (99 to 102 atoms): 886 to 2,136 s each on 16 vCPUs (AMD EPYC, Intel Xeon).", "HSE06 levels in VASP, 4 runs (99 to 102 atoms): 185 to 416 s each on 16 vCPUs (AMD EPYC, Intel Xeon).", "r²SCAN optical spectrum in VASP, 4 runs (99 to 102 atoms): 508 to 844 s each on 16 vCPUs (AMD EPYC, Intel Xeon)."]}